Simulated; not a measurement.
{"formula": "Pu3Ga4Al7", "space_group": "C2/m", "property": "Bader charges", "method": {"name": "r²SCAN, with Bader's analysis of the density", "program": "our DFT code", "known_error": "In our tests on over 100 crystals, our DFT code's and VASP's mean charges of an element differed by 0.01 e in the median, and by about 0.3 e at most, in perchlorates, where our DFT code's match a calculation with all the electrons."}, "notes": ["Sites are numbered by element in the order of the structure's list, and are given only where an element's atoms differ by 0.05 e or more.", "A Bader charge is not an oxidation state: in a salt it's usually smaller, and in an alloy it also counts how the atoms share the space.", "Our own script averages the atoms' charges, and gives any maximum of the density on a bond between two like atoms of a non-metal or metalloid to those atoms.", "Electrons between the atoms, as in an electride, count as an atom's unless the density has a maximum there.", "The values leave out spin–orbit coupling.", "The remaining notes are on the crystal's structure and ground state.", "A partly filled 5f shell has several states in r²SCAN, and a calculation can end in one that is up to 0.1 eV per atom above the lowest, with another gap and another ranking of the magnetic orders. In our tests, r²SCAN's volumes for metals with moments on plutonium ran from 6% too small to 10% too large.", "The ground state's moments on plutonium are the spins alone, without the orbital moments that spin–orbit coupling brings. The real moments on plutonium, and their order, may be quite different, and in many such metals they vanish.", "DFT can miss strong correlation in the 5f bands of plutonium, so the real states at the Fermi level may be quite different.", "r²SCAN can give a metal moments that are too large, or that the real one lacks, and can choose the wrong order."], "caution": "The crystal's structure or ground state is in some doubt; see the notes after the results.", "values": {"mean_charges_e": {"Pu": 1.03, "Ga": -1.75, "Al": 0.56}, "charges_of_unlike_sites_e": {"Pu1": 1.13, "Pu2": 0.98, "Ga1": -1.62, "Ga2": -1.89, "Al1": 0.19, "Al2": 0.55, "Al3": 0.88, "Al4": 0.43}, "mean_basin_volumes_Å3": {"Pu": 22.3, "Ga": 24.7, "Al": 14.2}}, "structure": {"cell": {"a": 15.882, "b": 4.238, "c": 9.85, "beta": 126.94}, "sites": [["Pu", "2a", 0, 0, 0], ["Pu", "4i", 0.3173, 0, 0.3136], ["Ga", "4i", 0.1309, 0, 0.8547], ["Ga", "4i", 0.3408, 0, 0.7233], ["Al", "2c", 0, 0, 0.5], ["Al", "4i", 0.1518, 0, 0.4226], ["Al", "4i", 0.3308, 0, 0.9703], ["Al", "4i", 0.4951, 0, 0.7067]], "relaxed_in": "r²SCAN", "starting_structure": "a calculated one from the Alexandria database"}, "ground_state": {"method": "r²SCAN", "program": "our DFT code", "energy_above_hull_meV_per_atom": 0, "magnetic_order": "antiferromagnetic"}, "notes_on_the_results": {"notes": ["The remaining notes are on the crystal's structure and ground state.", "Spin–orbit coupling takes the ground state's density of states at the Fermi level from 0.54 to 0.71 per eV per atom. So large a change may come from a sharp peak, and is then unreliable."]}, "run_times": {"this_property": ["Our DFT code, r²SCAN single point with Bader charges, with its SCF unconverged (28 atoms, 200 k-points, spin-polarised): 6.6 min on 16 vCPUs (AMD EPYC).", "Our DFT code, r²SCAN single point with Bader charges (28 atoms, 200 k-points, spin-polarised): 40 min on 32 vCPUs (Intel Xeon).", "Together these used 23 vCPU-hours."]}}